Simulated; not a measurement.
{"formula": "AuRhS2", "space_group": "R-3m", "property": "elastic stiffness", "method": {"name": "r²SCAN, from the stresses under strains of about 1% with the atoms relaxed, at 0 K", "program": "dft", "known_error": "In our tests of r²SCAN on semiconductors and insulators without moments, the bulk modulus was typically 6% from the measured one (167 crystals), and the shear modulus 4%, mostly too high (57)."}, "notes": ["The constants are the independent ones, in Voigt's notation, with x along a and y in the plane of a and b.", "The first three moduli are a polycrystal's, as Hill's means of Reuss's and Voigt's bounds, and they give the sound speeds and the Debye temperature. The hydrostatic bulk modulus is a single crystal's, in the limit of zero pressure. The minimum conductivity is Cahill's estimate of what vibrations alone would carry in the same solid fully disordered, at high temperature, and isn't the crystal's.", "An elastically stable crystal can still have unstable vibrations.", "The values leave out spin–orbit coupling."], "caution": "Some of these results are doubtful; see the notes after them.", "values": {"bulk_modulus_GPa": 116, "shear_modulus_GPa": 36.4, "young_modulus_GPa": 98.8, "poisson_ratio": 0.36, "elastically_stable": true, "elastic_constants_GPa": {"C11": 151, "C12": 64.5, "C13": 92.1, "C33": 328, "C44": 19.7, "C14": -2.3}, "density_g_per_cm3": 7.96, "hydrostatic_bulk_modulus_GPa": 107, "bulk_modulus_bounds_GPa": [107, 125], "shear_modulus_bounds_GPa": [30.7, 42.0], "universal_anisotropy_index": 2.0, "bulk_over_shear_modulus": 3.19, "young_moduli_along_x_y_z_GPa": [113, 113, 249], "linear_compressibilities_along_x_y_z_per_TPa": [4.38, 4.38, 0.59], "longitudinal_sound_speed_km_per_s": 4.55, "transverse_sound_speed_km_per_s": 2.14, "mean_sound_speed_km_per_s": 2.41, "debye_temperature_K": 269, "minimum_lattice_thermal_conductivity_W_per_m_K": 0.69}, "structure": {"cell": {"a": 3.548, "c": 20.897}, "sites": [["Au", "3a", 0, 0, 0], ["Rh", "3b", 0, 0, 0.5], ["S", "6c", 0, 0, 0.1099]], "relaxed_in": "r²SCAN", "starting_structure": "a calculated one from the Open Quantum Materials Database"}, "ground_state": {"method": "r²SCAN", "program": "dft", "energy_above_hull_meV_per_atom": 0, "magnetic_order": "none"}, "notes_on_the_results": {"notes": ["The crystal is so anisotropic that its polycrystal's shear modulus, and what follows from that, is only a rough guide.", "The remaining notes are on the crystal's structure and ground state.", "The crystal's relaxation began in space group P2_1/m with 8 atoms in the primitive cell, and ended within 0.03 Å of the higher symmetry of space group R-3m.", "At its size, the gap in r²SCAN is typically 20 to 40% too narrow, by our tests, and can be under half the real one."]}, "run_times": {"this_property": ["r²SCAN relaxation in a fixed cell for the elastic constants, 5 runs (4 atoms, 256 k-points): from 7 s (1 step) to 14 s (3 steps) on 4 vCPUs (AMD EPYC), summing to 57 s."]}}